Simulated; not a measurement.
{"film": "amorphous In–Zn oxide (In:Zn = 1:1)", "defect": "two H in an oxygen vacancy", "method": "Plane-wave PAW DFT in VASP 6.6.1, with the potentials In_d, Ga_d_GW, Zn, O and H, at 450 eV, in a periodic amorphous cell of about 72 metal atoms, made self-consistent at the one k-point (¼, ¼, ¼). Each run begins with a rough one in PBEsol, which in a charged cell gives a BRMIX warning, as it starts from neutral atoms. Every run is a single point at a structure that r²SCAN relaxed in our DFT code, in a cell that a learned potential had quenched. A defect's structure is a minimum from a search about one site. It needn't be the lowest there, nor its charge the stable one. The cell has one defect for about 100 O, and a uniform background cancels any charge. Its O are matched to the perfect film's by the least movement, which also names any vacant site, and a distance from the defect is from the nearest of that site and its H. r²SCAN and LAK are meta-GGAs, and HSE06 is a screened hybrid. A shift is a core electron's binding energy, as XPS sees it, less its element's mean in the perfect cell. An initial-state shift has no hole, and is that of the depth of r²SCAN's 1s level, for the metals too. A shift with the hole comes from the cost in total energy of taking an electron from one atom's O 1s, In 3d, Ga 2p or Zn 2p shell and out of the cell, while the valence electrons relax, without spin, and the atoms and the other core electrons are held. That cost less the 1s level's depth is set against its mean over eight O, or two atoms of that metal, drawn at random from the perfect cell, and the difference is added to the initial-state shift. A defect's cell is aligned with the perfect one on the levels of the half of the atoms that lie furthest from the defect. The atoms described are any hydroxyl's O, the nearest metal to any H on metal and, where electrons are trapped, the nearby metal or pair of metals whose spheres gain most s electrons in r²SCAN. Beside an H, those must also match the metals that hold the electrons in our DFT code. If that leaves no O or no metal, the most changed one is added, which is that within 4 Å whose 1s level the defect moves most, up or down. In, Ga and Zn count as bonded to O within 2.65, 2.35 and 2.5 Å, and to H within 2.45, 2.2 and 2.25, and H to O within 1.3.", "film's_making": "The film is modelled by 7 cubic, periodic and stoichiometric cells of 162 atoms, with no surface and no hydrogen of their own. A learned potential cooled each from a melt, at 10 K/ps from 1,900 to 700 K, at no pressure. 5 more of this film's cells were dropped for beginning to crystallise. r²SCAN relaxed the cells to zero pressure, though a cube keeps a shear stress of about 1 GPa, and aged them: it put a vacancy (neutral, and +2) or a proton at each O, or a hydride beside each metal atom, relaxed, undid that and relaxed again, and kept any form that was over 0.04 eV lower with no O–O or metal–metal bond. A wider search can still find lower ones. A sputtered or ALD film isn't made so, and its structure may differ.", "known_errors": "An initial-state shift can have the wrong sign beside a defect: in our first 450 or so defects, r²SCAN's hole added 0.4 to 1.0 eV at a hydroxyl, and took 0.3 to 1.0 eV from a metal with trapped electrons, 0.2 ± 0.1 from a hydride's metal and 0.1 ± 0.2 from an O beside a vacancy. Beside a charged defect that was alone, with no free carriers, the shifts would be roughly 0.2 eV higher for each positive charge and lower for each negative one, which can be 100% of them, and that isn't added. The few drawn atoms leave the zero of the shifts with a hole unsure by about 0.04 eV, or 8% of a shift of 0.5 eV. In five defects' cells, a cutoff of 600 eV or four k-points moved r²SCAN's shifts by at most 0.01 eV, or 2% of their mean size. Between gases, such shifts were within about 5% of those of PySCF with all electrons, though each metal had only two or three gases. No larger cell was tried, and no second code has repeated a film.", "lab_check": "Against hydroxyls' measured O 1s shifts in eight crystalline hydroxides and oxyhydroxides, r²SCAN's were 14% (0.16 eV) off on average, mostly too small, which passes our bar of 25%. LAK's and HSE06's were 12% off. In amorphous InGaZnO₄, ZnGa₂O₄ and ZnAl₂O₄, seven separations of O 1s from a metal's line, less the same in that metal's own oxide, were 92% (0.23 eV) off in r²SCAN, which misses that bar, though the sources themselves scatter by 0.1 to 0.3 eV. The shifts of metal–metal bonds in GaSe and InSe had the right sign and were 33% too small, but are too few for a test. No shift at a vacancy or a hydride was checked.", "series": "XPS shifts: pairs of H in oxygen vacancies in amorphous In–Zn oxide (In:Zn = 1:1)", "cell": {"name": "cell 4, site 126", "atoms_with_no_defect": "In36 Zn36 O90", "side_Å": 12.76, "film's_density_g/cm³": 6.32}, "charge": "+2", "hydrogen_is": "one H on metal and a hydroxyl", "metals_about_the_vacant_site_in_the_perfect_film": "In4", "atoms_within_4_Å_of_the_defect_or_described_below,_by_their_numbers_in_this_cell,_xyz_in_Å": "the vacant site: 0.03 -0.21 0.26; H 161: 0.00 0.00 0.00; H 162: 0.59 -3.20 0.90; O 122: 0.90 -3.59 0.05; O 105: -0.29 -2.97 2.36; In 7: -1.48 -0.44 -1.20; In 17: 1.92 0.56 0.15; In 8: -0.99 1.36 1.69; O 108: 1.08 0.91 2.14; O 93: 2.23 -1.39 1.20; Zn 69: -0.74 -4.94 2.28; In 18: 0.67 -1.12 2.59; O 112: -1.44 -0.53 2.47; In 3: 1.60 -5.61 0.08; O 123: -2.50 1.15 0.21; O 84: -0.69 1.05 -2.47; In 10: -1.13 -3.88 -1.17; In 31: 2.00 -2.50 -1.51; O 102: -0.11 -2.06 -2.02; O 115: -1.72 -4.92 0.61; O 133: 2.33 -0.33 -1.79; O 126: 0.99 -5.91 2.27; O 101: -2.24 -2.29 -0.26; O 113: 1.72 2.54 -0.70; In 29: -2.35 -2.43 1.90; In 20: 3.73 -2.83 1.36; O 109: 3.38 -4.97 1.39; Zn 51: 1.03 0.59 -3.22; O 72: 0.18 -5.49 -1.75; O 92: -0.53 3.29 1.24; O 88: 2.86 -4.87 -1.44; Zn 62: -0.34 -3.07 4.54; In 2: 2.53 -5.16 3.46; O 86: 4.05 -2.47 -0.79; O 156: 3.49 -3.27 3.56; In 14: -0.19 3.88 -0.67", "atoms": [{"line": "O 1s of atom 122", "is": "a hydroxyl's O", "neighbours_(and_how_many_O_each_metal_has)": "In at 2.14 Å (6 O), In at 2.19 Å (6 O), In at 2.39 Å (6 O); H at 0.989 Å", "from_the_defect_Å": 0.99, "in_the_perfect_film": "In at 2.11 Å (5 O), In at 2.13 Å (6 O), In at 2.22 Å (5 O)", "moved_from_there_Å": 0.38, "initial-state_shift_in_r²SCAN_eV": 0.63, "of_which_the_change_from_the_perfect_film_eV": 0.88, "shift_with_the_hole_eV": {"r²SCAN": 1.33, "LAK": 1.47, "HSE06": 1.35}}, {"line": "In 3d of atom 7", "is": "the nearest metal to an H on metal", "neighbours": "O at 2.11, 2.16, 2.20, 2.27 and 2.36 Å; H at 1.96 Å; nearest metal Zn at 3.38 Å", "from_the_defect_Å": 1.96, "in_the_perfect_film": "O at 2.08, 2.10, 2.16, 2.25, 2.28 and 2.41 Å; nearest metal In at 3.36 Å", "moved_from_there_Å": 0.06, "initial-state_shift_in_r²SCAN_eV": 0.16, "of_which_the_change_from_the_perfect_film_eV": 0.48, "shift_with_the_hole_eV": {"r²SCAN": 0.0, "LAK": 0.01, "HSE06": -0.03}}], "other_atoms_within_4_Å": {"columns": "the atom (and its neighbours), its distance from the defect in Å, its initial-state shift in r²SCAN, and the change in that from the perfect film, in eV", "rows": ["O 105 (In2Zn2) 1.71 -0.06 0.22", "In 17 (5 O and 1 H, was 6 O) 2.01 0.37 0.34", "In 8 (5 O and 1 H, was 6 O) 2.36 -0.41 0.42", "O 108 (In3Zn) 2.43 0.24 0.75", "O 93 (In3, was In4) 2.46 -0.13 0.12", "Zn 69 (4 O) 2.58 -0.34 0.18", "In 18 (5 O, was 6 O) 2.59 -0.01 0.25", "O 112 (In4) 2.67 -0.15 0.50", "In 3 (6 O) 2.74 0.11 0.15", "O 123 (In3Zn) 2.76 0.03 0.30", "O 84 (In2Zn) 2.77 -0.21 0.15", "In 10 (6 O, was 5 O) 2.78 0.05 0.19", "In 31 (6 O, was 5 O) 2.87 0.43 0.18", "O 102 (In4) 2.89 -0.05 -0.02", "O 115 (InZn2) 2.89 -0.44 0.07", "O 133 (In3Zn) 2.95 0.38 0.03", "O 126 (In3Zn) 3.07 0.23 0.12", "O 101 (In4) 3.12 -0.06 0.05", "O 113 (In2Zn2) 3.15 0.37 0.12", "In 29 (5 O, was 6 O) 3.19 0.27 0.24", "In 20 (5 O) 3.20 0.37 0.11", "O 109 (In4) 3.34 0.59 0.05", "Zn 51 (4 O) 3.43 -0.10 -0.01", "O 72 (In3Zn) 3.52 -0.17 0.09", "O 92 (In3) 3.55 -0.28 0.16", "O 88 (In3Zn, was In2Zn) 3.67 -0.14 0.34", "Zn 62 (5 O) 3.76 0.22 0.24", "In 2 (5 O) 3.76 0.47 0.14", "O 86 (In3Zn) 3.92 0.26 -0.03", "O 156 (In2Zn2) 3.94 0.51 0.09", "In 14 (5 O) 3.94 0.30 0.18"]}, "initial-state_shifts_in_r²SCAN_of_the_cell's_88_O_other_than_a_hydroxyl's": {"mean_change_from_the_perfect_film_of_the_18_within_4_Å_eV": 0.17, "greatest_eV": {"here": 0.74, "at_the_same_sites_in_the_perfect_film": 0.67}, "number_over_+0.8_eV": {"here": 0, "at_the_same_sites_in_the_perfect_film": 0}}, "rough_addition_to_the_shifts_beside_the_defect_if_it_were_alone,_with_no_background_or_free_carriers,_as_a_point_charge_in_the_film's_calculated_static_permittivity_eV": 0.36, "mean_seconds_for_one_hole_on_16_vCPUs,_with_the_last_two_starting_from_r²SCAN's_orbitals": {"the start in PBEsol": 202, "r²SCAN": 512, "LAK": 536, "HSE06": 1944}, "run_times": ["r²SCAN ground state, with core levels and field gradients, in VASP, 2 runs (162 to 163 atoms): 439 to 646 s each on 16 vCPUs (AMD EPYC, Intel Xeon).", "single points with a core hole in r²SCAN, then LAK, then HSE06, in VASP, 2 runs (163 atoms): 2,731 to 3,661 s each on 16 vCPUs (AMD EPYC, Intel Xeon).", "LAK ground state, with core levels and field gradients, in VASP (163 atoms): 757 s on 16 vCPUs (Intel Xeon).", "HSE06 ground state, with core levels and field gradients, in VASP (163 atoms): 3,753 s on 16 vCPUs (Intel Xeon)."]}